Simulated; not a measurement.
{"formula": "Mn5GeB2", "space_group": "I4/mcm", "property": "orbital make-up of the electronic states", "method": {"name": "r²SCAN, with Löwdin's projections of the states", "program": "our DFT code", "known_error": "In our tests on 61 crystals, our DFT code and VASP agreed within 0.05 eV on a centre and 1 point on a share nine times in ten, but another choice of orbitals often changes a share by 10 to 60% of itself, and typically moves a centre by 0.1 eV, or by 0.3 for an early metal's d and 0.7 for a metal's p."}, "notes": ["Our DFT code projects the states on free atoms' orbitals, made orthogonal by Löwdin's method, and our own script averages over energy, so counts and shares are approximate.", "A shell's centre is the mean energy of the middle 80% of its filled states, over all its element's atoms, and its marks are the means around their 10% and 90% points. Its count includes its share of the bonds, so a formally empty shell has one too.", "Energies are from the Fermi level, and states are counted down to −12 eV, or −17 for Ge 4s, Ge 4p and B 2p. A shell may have gaps between its marks, so its centre is a mean and needn't be a level. Weight in a distant band can pull a mark far out, and the centre too.", "Densities of states are of both spins, and are converged to about 5%, except beside narrow peaks and in dips. Those at the Fermi level are averaged over about 0.1 eV, so beside a steep edge they take in its tail.", "The rest of the states lies in shells that aren't named, such as most elements' outer s, or in no orbital, as between the atoms. Most metals' empty p shells aren't projected on, so their neighbours' counts and shares take in part of that weight.", "The remaining notes are on the crystal's structure and ground state.", "r²SCAN can give a metal moments that are too large, or that the real one lacks, and can choose the wrong order."], "values": {"filled_shells": {"Mn 3d": {"electrons_per_atom": 5.8, "centre_eV": -2.52, "lower_mark_eV": -5.0, "upper_mark_eV": -0.8}, "Ge 4s": {"electrons_per_atom": 1.4, "centre_eV": -10.04, "lower_mark_eV": -11.3, "upper_mark_eV": -5.8}, "Ge 4p": {"electrons_per_atom": 3.3, "centre_eV": -4.2, "lower_mark_eV": -6.5, "upper_mark_eV": -2.1}, "B 2p": {"electrons_per_atom": 2.8, "centre_eV": -4.53, "lower_mark_eV": -8.1, "upper_mark_eV": -2.0}}, "states_at_the_fermi_level_per_eV_per_atom": 0.57, "mean_states_per_eV_per_atom_in_ranges_from_the_fermi_level": {"−1.5 to 0 eV": 0.71, "−0.3 to 0 eV": 0.46, "0 to 0.3 eV": 0.56, "0 to 1.5 eV": 0.62}, "shares_at_the_fermi_level_percent": {"Mn 3d": 83, "Ge 4p": 5, "B 2p": 5, "the rest": 7}, "states_at_the_fermi_level_per_eV_per_atom_of_its_element": {"Mn 3d": 0.76, "Ge 4s": 0.019, "Ge 4p": 0.23, "B 2p": 0.11}}, "structure": {"cell": {"a": 5.645, "c": 10.761}, "sites": [["Mn", "4c", 0, 0, 0], ["Mn", "16l", 0.1706, 0.6706, 0.1314], ["Ge", "4a", 0, 0, 0.25], ["B", "8h", 0.3818, 0.8818, 0]], "relaxed_in": "r²SCAN", "starting_structure": "a calculated one from the Alexandria database"}, "ground_state": {"method": "r²SCAN", "program": "our DFT code", "energy_above_hull_meV_per_atom": 53, "magnetic_order": "ferromagnetic"}, "notes_on_the_results": {"notes": ["Within 1.5 eV of the Fermi level the density of states, per eV and atom and averaged over about 0.1 eV, is highest (1.17) at the lower end of that range. Within 1.5 eV of the Fermi level it is lowest (0.40) at −0.25 eV."]}, "run_times": {"this_property": ["Our DFT code, r²SCAN single point with density of states (16 atoms, 7×7×7 k-mesh, 13×13×13 k-mesh for the density of states, spin-polarised): 82 s on 16 vCPUs (AMD EPYC)."]}}